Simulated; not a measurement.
{"formula": "CaGeO3", "space_group": "P-1", "property": "point defect", "of": {"defect": "interstitial H"}, "method": {"name": "r²SCAN supercell at one k-point, searched from several starting structures in PBEsol, corrected for its size, and set against HSE06's band edges, with the energies of the states that are stable or nearly so from a larger supercell of 150 atoms", "program": "VASP 6.6.1, with our DFT code for the band edges and the permittivity, and pydefect 0.10.1 for the correction", "known_error": "This sort of defect wasn't checked systematically, but donors' levels deeper than 0.1 eV were 0.4 eV from measured ones on average, and anion vacancies' 0.6 eV; formation energies were 0.5 eV off for Schottky and Frenkel pairs, nearly all in halides, and a like calculation of neutral oxygen vacancies was 0.8 eV off; those tests had no larger supercell."}, "notes": ["Charges from +1 to −1 were calculated, in a supercell of 60 atoms whose images lie 9.7 Å apart. There, at one mean-value k-point, away from Γ, VASP relaxed 40 defect structures with PBEsol, and then, with r²SCAN, the best at each charge that the defect held. A relaxation stops, often at its first step in the second functional, once it is predicted to gain under 4 meV more in the first or 8 meV in the second, and that gain is counted. One that runs out of steps may have up to 50 meV left. The size correction (after Kumagai and Oba) uses a static permittivity of 7.3 to 8.2 by axis.", "Only its likeliest places were calculated, so a lower one may have been missed. Only the nearest neighbours are listed, so longer bonds may be left out. HSE06 often makes so wide a gap too narrow, by a few tenths of an eV or, in the widest, by over 2 eV, so levels may lie further from one edge or both than is given, and one just inside the true gap may be missed. The edges' error also passes into the formation energies of charged states, and of those with a shallow or localised carrier.", "The remaining notes are on the crystal's structure and ground state.", "A real form can lie above another if it is made at high pressure or temperature. DFT can also misrank two forms, as r²SCAN puts rutile above anatase, and hcp Co above bcc.", "The gap in r²SCAN is typically 20 to 30% too narrow, by our tests."], "caution": "Some of these results are doubtful; see the notes after them.", "values": {"host_band_gap_eV": 5.42, "stable_charges": null, "transition_levels": [{"charges": "+1/0", "above_valence_band_eV": null, "below_conduction_band_eV": null}, {"charges": "0/-1", "above_valence_band_eV": null, "below_conduction_band_eV": null}], "formation_energy_with_fermi_level_at_valence_band_top_eV": {"+1": -2.53, "0": null, "-1": 5.5}, "formation_energy_with_fermi_level_in_mid_gap_eV": 0.18, "growth_for_these_energies": {"favours_the_defect": "most", "chemical_potentials_from_elements_at_0_K_eV": {"H": -0.71}, "in_equilibrium_with": ["H₂ gas at 1000 K and 1 bar"]}, "unpaired_electrons": {"+1": 0, "0": 1, "-1": 0}}, "structure": {"cell": {"a": 7.301, "b": 7.543, "c": 8.135, "alpha": 103.48, "beta": 94.69, "gamma": 90.11}, "sites": [["Ca", "2i", 0.0305, 0.2536, 0.0124], ["Ca", "2i", 0.2586, 0.9268, 0.7078], ["Ca", "2i", 0.2613, 0.426, 0.7084], ["Ge", "2i", 0.2221, 0.5558, 0.3223], ["Ge", "2i", 0.2251, 0.1063, 0.3184], ["Ge", "2i", 0.4466, 0.7738, 0.0945], ["O", "2i", 0.026, 0.5735, 0.192], ["O", "2i", 0.0278, 0.0239, 0.1883], ["O", "2i", 0.2252, 0.6373, 0.538], ["O", "2i", 0.2304, 0.1267, 0.5321], ["O", "2i", 0.2594, 0.3197, 0.2707], ["O", "2i", 0.2892, 0.7257, 0.9194], ["O", "2i", 0.3165, 0.2292, 0.904], ["O", "2i", 0.4186, 0.6296, 0.2387], ["O", "2i", 0.421, 0.9969, 0.2261]], "relaxed_in": "r²SCAN", "starting_structure": "a measured one from the Crystallography Open Database"}, "ground_state": {"method": "r²SCAN", "program": "our DFT code", "energy_above_hull_meV_per_atom": 12, "magnetic_order": "none"}, "notes_on_the_results": {"notes": ["Aligned by the mean electrostatic potential, HSE06's valence-band top lies 0.79 eV below r²SCAN's, and its conduction-band bottom 0.36 eV above r²SCAN's, whose gap is 4.28 eV with the supercell's settings. Unless it is said below, a deep level stays put while those edges move, so its depth changes by that edge's shift.", "With r²SCAN, VASP also relaxed the states that are stable or nearly so in a larger supercell, of 150 atoms whose images lie 12.3 Å apart, and corrected them likewise. That changed their energies by −0.01 eV at +1, −0.01 eV at 0 with the electron trapped and +0.01 eV at −1. The results include those changes, while the structures, the relaxation that follows a capture and any other state's energy are the first cell's. Counting from the valence-band top, the first cell alone gave (+1/0) at 3.83 eV; (0/−1) unsettled at 4.17 eV. Not all of that is settled.", "The charges' crossing (+1/−1) lies 4.02 eV above the valence-band top.", "At a charge of +1, it has 1 O at 1.04 Å, and 2 O atoms have moved 0.9 Å off their sites. At a charge of −1, it has 2 Ge at 1.74 to 1.95 Å. At a charge of 0 the defect has the localised electron. 38% of its orbital is on one Ge, with 47% in all on three O nearby. The Ge's 4 bonds to O, of 1.75 to 1.79 Å, lengthen by between 0.04 and 0.22 Å. The Ge moves 0.31 Å relative to those neighbours. A bond breaks between one H and one O, which part from 1.04 to 1.71 Å.", "The following capture's numbers are only for information, and aren't settled, since the energy of one of its two charges isn't. At a charge of 0 the defect can capture a hole from the valence-band top, which frees 3.84 eV. The atoms then move, by 5.4 amu^½ Å in mass-weighted distance, and give 2.29 eV to phonons, so the emission peaks at 1.55 eV. Of that relaxation, 0.41 eV is the correction for the cell's size, mostly for the ions' polarisation beyond it. The motion and its forces are only those within the cell. By the forces that set off that motion, the phonons' mean energy is 56 meV, and so the Huang–Rhys factor is 41. That makes the band 0.84 eV wide at half its height in the cold, and 0.95 eV at 300 K. The two states' parabolas cross 0.26 eV up, which is the classical barrier to capture without light. Any error in HSE06's gap passes into these energies.", "At a charge of 0 the electron is loosely trapped. In our tests such ones came out up to 1.1 eV deeper than in HSE06, so that charge's energy and levels aren't settled.", "These numbers aren't settled, and are only for information. The charges that came out stable are +1, 0 and −1. With the Fermi level at the valence-band top, the formation energy came out at 1.31 eV at a charge of 0. A localised carrier's energy is from an orbital of the distorted cell without it, and moves with its band edge from r²SCAN to HSE06. Counted from the valence-band top, the runs put the level (+1/0) at 3.84 eV and the level (0/−1) at 4.19 eV.", "H₂ is taken as no richer than at 1000 K and 1 bar, and all else is at 0 K. Steam and hydrogen's other gaseous compounds are counted only as solids at 0 K, so in a crystal that hydrogen reduces easily the true formation energy is higher. With the Fermi level less than 2.53 eV above the valence-band top its energy is below zero, so it would form until it had pushed the Fermi level back.", "The remaining notes are on the crystal's structure and ground state.", "The crystal lies 12 meV per atom above another structure of this formula, one from the Materials Project in space group I4_1/a."]}, "run_times": {"this_property": ["Our DFT code, r²SCAN single point (30 atoms, 24 k-points): 8 s on 16 vCPUs (AMD EPYC).", "Our DFT code, HSE06 single point with band energies (30 atoms, 18 k-points, bands at 6 k-points): 3.8 min on 16 vCPUs (AMD EPYC).", "Our DFT code, r²SCAN single point with band energies (30 atoms, 48 k-points, bands at 4 k-points): 12 s on 16 vCPUs (AMD EPYC).", "Our DFT code, r²SCAN DFPT Γ-point phonons, permittivity and Born charges with their ground state (30 atoms, 24 k-points, further k-points of its own for the field's response): 2.0 min on 16 vCPUs (AMD EPYC).", "pydefect, finite-size charge corrections, 46 runs: 1 to 4 s each on 4 vCPUs, summing to 81 s.", "Its runs, timed or not, include those on the perfect crystal, and any on an element, but not those behind its hull of competing phases."]}}